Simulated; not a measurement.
{"formula": "Y8InSb3Te4", "space_group": "R-3m", "property": "plasma frequency and Fermi velocity", "method": {"name": "r²SCAN+rVV10", "program": "The DFT code and BoltzTraP2 26.3.1", "known_error": "In our tests on 28 metals, its plasma frequencies missed the measured ones by 13% in the median and were mostly too high, most of all in the magnets Fe and FeSn, at 1.7 and 2.6 times the measured."}, "notes": ["BoltzTraP2 interpolated the bands from 344 irreducible k-points. The sums over the Fermi surface are at 300 K, without spin–orbit coupling. The plasma frequency is Drude's, unscreened. All electrons are taken to have one mean free path λ, which isn't calculated. Correlations that make electrons heavier are left out."], "structure": {"cell": {"a": 8.73, "c": 21.434}, "sites": [["Y", "6c", 0, 0, 0.2541], ["Y", "18h", 0.1641, 0.8359, 0.079], ["In", "3a", 0, 0, 0], ["Sb", "9e", 0.5, 0, 0], ["Te", "3b", 0, 0, 0.5], ["Te", "9d", 0.5, 0, 0.5]], "relaxed_in": "r²SCAN+rVV10", "starting_structure": "a calculated one from the Alexandria database"}, "values": {"plasma_frequency_eV": 3.28, "rms_fermi_velocity_1e5_m_per_s": 6.55, "resistivity_times_mean_free_path_1e-16_ohm_m2": 30.4, "lowest_plasma_frequency_eV": 3.24, "highest_plasma_frequency_eV": 3.3, "resistivity_times_mean_free_path_along_best_axis_1e-16_ohm_m2": 30.0, "resistivity_times_mean_free_path_along_worst_axis_1e-16_ohm_m2": 31.2}, "ground_state": {"method": "r²SCAN+rVV10", "program": "dft", "energy_above_hull_meV_per_atom": 12, "magnetic_order": "none"}, "notes_on_the_results": {"notes": ["The plasma frequency is 3.30 eV in the ab plane and 3.24 along c, with a root mean square of 3.28. On their own k-mesh, these sums have 0.28 states per eV and atom at the Fermi level.", "The resistivity times λ is 30.0 × 10⁻¹⁶ Ω m² in the ab plane and 31.2 along c, with a harmonic mean of 30.4."]}, "run_times": {"this_property": ["r²SCAN+rVV10 single point with band energies, 7 runs (16 atoms, 98 k-points): from 9 s (bands at 49 k-points) to 76 s (bands at 320 k-points) on 16 vCPUs (AMD EPYC), summing to 5.2 min.", "BoltzTraP2, band interpolation and Boltzmann transport, 4 runs (16 atoms, 4 bands): from 3 s (28 irreducible k-points) to 4 s (344 irreducible k-points) on 4 vCPUs (AMD EPYC), summing to 14 s.", "Together these used 84 vCPU-minutes."]}}